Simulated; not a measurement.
{"formula": "ZnSnAs2", "space_group": "P-4m2", "property": "spin–orbit splittings at the band edges", "method": {"name": "r²SCAN with spin–orbit coupling", "program": "dft", "known_error": "In our tests on 11 semiconductors with no atom heavier than tellurium, r²SCAN's split-off energies were typically 5% under the measured ones (in Carrier and Wei, arXiv:cond-mat/0403409), while its gaps are usually too narrow, and its spin splittings have had only one test against measurement (Sakano et al., arXiv:1205.3005)."}, "notes": ["The bands, and so the gap, were made self-consistent with spin–orbit coupling, with no atom moved.", "The remaining notes are on the crystal's structure and ground state.", "The ground state's two gaps alone don't show whether spin–orbit coupling has inverted the bands."], "caution": "Some of these results are doubtful; see the notes after them.", "values": {"r²SCAN_gap_without_the_coupling_eV": 0.17, "r²SCAN_gap_with_the_coupling_eV": 0.08, "valence_top_at": "Γ", "conduction_bottom_at": "Γ", "valence_spin_splitting_meV": 0, "valence_spin_splitting_coefficient_α_eV_Å": 0.83, "conduction_spin_splitting_meV": 0, "conduction_spin_splitting_coefficient_α_eV_Å": 0.74}, "measured": ["Measured on ZnSnAs2 (sphalerite): band gap 0.7 eV (298 K, high-temperature form, approximate).", "Measured on ZnSnAs2 (high-temperature): band gap 0.7 eV (298 K, approximate)."], "structure": {"cell": {"a": 4.143, "c": 5.81}, "sites": [["Zn", "1a", 0, 0, 0], ["Sn", "1c", 0.5, 0.5, 0.5], ["As", "2g", 0, 0.5, 0.2244]], "relaxed_in": "r²SCAN+rVV10", "starting_structure": "a calculated one from the Materials Project"}, "ground_state": {"method": "r²SCAN+rVV10", "program": "dft", "energy_above_hull_meV_per_atom": 0, "magnetic_order": "none"}, "notes_on_the_results": {"notes": ["In so narrow a gap the coupling may have inverted the bands, which this calculation doesn't check.", "r²SCAN's gap with the coupling, 0.08 eV, is well under HSE06's with spin–orbit coupling, 0.41, which can make the spin splittings many times too large.", "Without the coupling, the valence edge at Γ has three levels within 213 meV. With it, the second pair of levels there lies 102 meV lower than the first, and the third 415 meV lower. The closest fit to one threefold level has a split-off energy of 308 meV. That doesn't count as a value, since the coupling may have carried them past the other edge.", "Without the coupling, the conduction edge isn't a threefold level that lies clear of the other bands, so it gets no split-off energy.", "Spins at the valence edge: the band's two branches lie within 1 meV of each other. Near Γ they part by 2αk, with a linear coefficient α of 0.83 eV Å across [0 0 1] and next to nothing along it. The two branches carry next to no spin.", "Spins at the conduction edge: the band's two branches lie within 1 meV of each other. Near Γ they part by 2αk, with a linear coefficient α of 0.74 eV Å across [0 0 1] and next to nothing along it. The spins turn the opposite way to k as k goes round the point, in Dresselhaus's pattern. Their component along any one axis makes up at most 50% of their squared length, with each direction of k weighted by its splitting squared. By the same measure, Rashba's pattern makes up 0%.", "The remaining notes are on the crystal's structure and ground state.", "In r²SCAN+rVV10, a gap as narrow as this crystal's is often half the real one, or less."]}, "run_times": {"this_property": ["r²SCAN single point, 2 runs (4 atoms): 4 s (96 k-points) and 7 s (392 k-points) on 4 vCPUs (AMD EPYC).", "r²SCAN single point with band energies, 3 runs (4 atoms, 216 k-points): from 6 s (bands at 14 k-points) to 12 s (bands at 138 k-points) on 4 vCPUs (AMD EPYC), summing to 24 s.", "r²SCAN+SOC single point with band energies (4 atoms, 150 k-points, with a search for the band edges over many further k-points): 9 s on 16 vCPUs (AMD EPYC).", "Together these used 4.7 vCPU-minutes."]}}